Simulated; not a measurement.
{"formula": "BiAm3O3", "space_group": "C2/m", "property": "electric field gradients and quadrupole couplings", "method": {"name": "r²SCAN", "program": "dft", "known_error": "In our tests on 74 crystals, none a known magnet or with a U, 83 quadrupole couplings lay typically 10% from the measured ones, but small ones can be far off, and in four salts with nearly degenerate d orbitals Fe's Mössbauer splittings were mostly 1.6 to 3 times too large."}, "notes": ["The gradients are for atoms at rest. Vzz is the tensor's principal value of largest size. A coupling is the size of eQVzz/h, for the isotope's tabulated quadrupole moment Q (Stone, IAEA, INDC(NDS)-0833, 2021, and for Bi arXiv:2503.19488). A site's number counts its element's sites in the structure's order. The gradients are calculated with harder PAW data than usual, which can change the gradients at elements other than Bi by about a tenth.", "Spin–orbit coupling is left out, which can move the gradients at and beside Bi and Am. In our tests it moved some heavy elements' by next to nothing, and Bi's in Bi₂Se₃ by over half.", "The gradients are those of the magnetic state, whose order, uneven filling of the orbitals or slight distortion can give a site a gradient or an asymmetry that the structure's symmetry forbids. Where it makes a site's atoms differ, the largest is given. An NQR line leaves out the hyperfine field of that order, which would split it.", "The remaining notes are on the crystal's structure and ground state.", "Nearly all the compounds of Am from which the hull is built are copies of like elements' compounds, so a missing competing phase is likelier than usual.", "A partly filled 5f shell has several states in r²SCAN, and a calculation can end in one that is up to 0.1 eV per atom above the lowest, with another gap and another ranking of the magnetic orders. In our tests, r²SCAN's volumes for metals with moments on americium ran from 4 to 15% too large. In our tests against measurement, r²SCAN bound trivalent americium too weakly, by about 0.8 eV for each Am atom, and tetravalent by 0.4. So it can make americium divalent where it really isn't.", "The ground state's moments on americium are the spins alone, without the orbital moments that spin–orbit coupling brings. In trivalent americium, the usual kind, the orbital moment cancels the spin, so americium may really have no moment.", "DFT can miss strong correlation in the 5f bands of americium, so the real states at the Fermi level may be quite different.", "Without a U, r²SCAN can turn an insulating oxide or halide with moments into a metal.", "r²SCAN can give a metal moments that are too large, or that the real one lacks, and can choose the wrong order."], "caution": "Some of these results are doubtful; see the notes after them.", "values": {"sites": {"Bi": {"Vzz_1e21_V_per_m2": 50.1, "asymmetry": 0.42, "Vzz_axis": "along b", "isotope": "209Bi", "quadrupole_coupling_size_MHz": 511, "highest_NQR_line_MHz": 84.0}, "Am1": {"Vzz_1e21_V_per_m2": null}, "Am2": {"Vzz_1e21_V_per_m2": null}, "Am3": {"Vzz_1e21_V_per_m2": null}, "O1": {"Vzz_1e21_V_per_m2": 1.45, "asymmetry": 0.27, "isotope": "17O", "quadrupole_coupling_size_MHz": 0.897, "highest_NQR_line_MHz": 0.265}, "O2": {"Vzz_1e21_V_per_m2": 0.8, "asymmetry": 0.23, "isotope": "17O", "quadrupole_coupling_size_MHz": 0.497, "highest_NQR_line_MHz": 0.148}, "O3": {"Vzz_1e21_V_per_m2": 1.56, "asymmetry": 0.1, "isotope": "17O", "quadrupole_coupling_size_MHz": 0.966, "highest_NQR_line_MHz": 0.289}}}, "structure": {"cell": {"a": 13.91, "b": 3.895, "c": 12.279, "beta": 119.42}, "sites": [["Bi", "4i", 0.1159, 0, 0.1735], ["Am", "4i", 0.1538, 0, 0.7026], ["Am", "4i", 0.3784, 0, 0.0645], ["Am", "4i", 0.3716, 0, 0.5965], ["O", "4i", 0.1708, 0, 0.5213], ["O", "4i", 0.1937, 0, 0.9047], ["O", "4i", 0.4383, 0, 0.3016]], "relaxed_in": "r²SCAN", "starting_structure": "a guess, made by putting other elements into another crystal's structure, with its cell estimated from like compounds, by learned potentials and a fit to DFT's volumes"}, "ground_state": {"method": "r²SCAN", "program": "dft", "energy_above_hull_meV_per_atom": 0, "magnetic_order": "ferromagnetic"}, "notes_on_the_results": {"notes": ["In 10²¹ V/m², Vzz comes out as +49.2 (asymmetry 0.63) at Am1, +25.0 (asymmetry 0.66) at Am2 and +40.2 (asymmetry 0.28) at Am3. That isn't given as a value, since the f shell may be partly filled, and this calculation can't be relied on for which of its orbitals are filled.", "By Löwdin's projections, Bi's p orbital along the axis of Vzz holds 1.02 electrons, and the two across it 1.20 each on average. These counts move charge from anions to cations, so they compare only between sites with like neighbours, and to about 0.03 electron. In our tests an imbalance of under 0.2 electron followed the gradient poorly.", "At O1, O2 and O3, a coarser mesh of k-points may change the gradient by up to a quarter, or by 0.04 × 10²¹ V/m² where it is small.", "The remaining notes are on the crystal's structure and ground state.", "Spin–orbit coupling takes the ground state's density of states at the Fermi level from 0.62 to 0.76 per eV per atom."]}, "run_times": {"this_property": ["r²SCAN single point with electric field gradients, 2 runs (14 atoms, spin-polarised, 800 eV cutoff): 3.2 min (400 k-points) and 12 min (735 k-points) on 16 vCPUs (AMD EPYC).", "r²SCAN single point (14 atoms, 384 k-points, spin-polarised): 66 s on 16 vCPUs (AMD EPYC).", "Together these used 4.3 vCPU-hours."]}}